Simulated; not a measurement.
{"formula": "C2H2K2N8O5", "space_group": "Pnna", "property": "band gap under pressure", "method": {"name": "r²SCAN+rVV10, from cells of slightly less and more volume with the shape and atoms relaxed, at 0 K", "program": "dft", "known_error": "In our tests of r²SCAN on nine mostly stiff crystals without moments, the gap's dE/d ln V was on average 1.0 eV from the measured one and its dE/dP 7 meV per GPa, though a soft crystal's error per GPa can be many times that."}, "notes": ["The remaining notes are on the crystal's structure and ground state.", "The gap in r²SCAN+rVV10 is typically 20 to 30% too narrow, by our tests."], "caution": "Some of these results are doubtful; see the notes after them.", "structure": {"cell": {"a": 24.292, "b": 7.867, "c": 4.703}, "sites": [["K", "4d", 0.0145, 0.25, 0.25], ["K", "4d", 0.2075, 0.25, 0.25], ["C", "8e", 0.1305, 0.6376, 0.0476], ["O", "4c", 0.25, 0, 0.9054], ["O", "8e", 0.0499, 0.0397, 0.7325], ["O", "8e", 0.1131, 0.1402, 0.0108], ["N", "8e", 0.0819, 0.6938, 0.1444], ["N", "8e", 0.0992, 0.0513, 0.8016], ["N", "8e", 0.1402, 0.5247, 0.8328], ["N", "8e", 0.1798, 0.6935, 0.1519], ["H", "8e", 0.2178, 0.519, 0.7141]], "relaxed_in": "r²SCAN+rVV10", "starting_structure": "a measured one from the Crystallography Open Database"}, "values": {"gap_slope_with_pressure_meV_per_GPa": -13.4, "gap_slope_with_log_volume_eV": 0.44, "least_direct_gap_slope_with_log_volume_eV": 0.44, "hydrostatic_bulk_modulus_GPa": 32.7}, "ground_state": {"method": "r²SCAN+rVV10", "program": "dft", "energy_above_hull_meV_per_atom": 593, "band_gap_eV": 1.53, "magnetic_order": "none"}, "notes_on_the_results": {"notes": ["With 2% less and more volume (steps of 0.02 in ln V), and the shape and atoms relaxed, the pressure changes by +0.70 and −0.61 GPa, which is a bulk modulus of 32.7 GPa. Each 1% of volume changes a by 0.25%, b by 0.56% and c by 0.20%.", "The r²SCAN+rVV10 gap changes by −9 meV when squeezed and by +8 meV when stretched, so dE/d ln V is 0.44 eV and dE/dP is −13.4 meV per GPa.", "The gap stays direct, so the least direct gap has nearly the same slope.", "Its elastic constants didn't settle whether the structure is mechanically stable, and these results are for it with its symmetry kept.", "A slope of under 1 eV in the volume is within the method's error, so even its sign is unsure."]}, "run_times": {"this_property": ["r²SCAN+rVV10 relaxation in a fixed cell, 8 runs (76 atoms, 48 k-points): from 74 s (6 steps) to 2.2 min (7 steps) on 16 vCPUs (Intel Xeon), summing to 13 min.", "r²SCAN+rVV10 single point with band energies, 3 runs (76 atoms, 15 k-points, bands at 24 k-points): 13 to 26 s each on 16 vCPUs, summing to 60 s.", "Together these used 3.8 vCPU-hours."]}}